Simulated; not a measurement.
{"formula": "NbPd2Se3", "space_group": "P2_1/m", "property": "plasma frequency and Fermi velocity", "method": {"name": "r²SCAN+rVV10", "program": "The DFT code and BoltzTraP2 26.3.1", "known_error": "In our tests on 28 metals, its plasma frequencies missed the measured ones by 13% in the median and were mostly too high, most of all in the magnets Fe and FeSn, at 1.7 and 2.6 times the measured."}, "notes": ["BoltzTraP2 interpolated the bands from 1664 irreducible k-points. The sums over the Fermi surface are at 300 K, without spin–orbit coupling. The plasma frequency is Drude's, unscreened. All electrons are taken to have one mean free path λ, which isn't calculated. Correlations that make electrons heavier are left out."], "values": {"plasma_frequency_eV": 2.18, "rms_fermi_velocity_1e5_m_per_s": 2.47, "resistivity_times_mean_free_path_1e-16_ohm_m2": 28.9, "lowest_plasma_frequency_eV": 1.1, "highest_plasma_frequency_eV": 2.98, "resistivity_times_mean_free_path_along_best_axis_1e-16_ohm_m2": 17.4, "resistivity_times_mean_free_path_along_worst_axis_1e-16_ohm_m2": 89.3}, "structure": {"cell": {"a": 7.135, "b": 3.602, "c": 9.903, "beta": 99.15}, "sites": [["Pd", "2e", 0.0814, 0.25, 0.4241], ["Pd", "2e", 0.6131, 0.25, 0.0866], ["Nb", "2e", 0.2118, 0.25, 0.7057], ["Se", "2e", 0.5582, 0.25, 0.8136], ["Se", "2e", 0.69, 0.25, 0.4705], ["Se", "2e", 0.9689, 0.25, 0.167]], "relaxed_in": "r²SCAN+rVV10", "starting_structure": "a calculated one from the Alexandria database"}, "ground_state": {"method": "r²SCAN+rVV10", "program": "dft", "energy_above_hull_meV_per_atom": 94, "magnetic_order": "none"}, "notes_on_the_results": {"notes": ["The plasma frequency is 2.98 eV along b, 2.05 at 12° from [101] and 1.10 at 6° from [10−1], with a root mean square of 2.18. On their own k-mesh, these sums have 0.62 states per eV and atom at the Fermi level.", "The resistivity times λ is 17.4 × 10⁻¹⁶ Ω m² along b, 28.5 at 12° from [101] and 89.3 at 7° from [10−1], with a harmonic mean of 28.9."]}, "run_times": {"this_property": ["r²SCAN+rVV10 single point with band energies, 8 runs (12 atoms, 168 k-points): from 13 s (bands at 88 k-points) to 46 s (bands at 320 k-points) on 16 vCPUs, summing to 4.0 min.", "BoltzTraP2, band interpolation and Boltzmann transport, 4 runs (12 atoms, 5 bands): from 2 s (88 irreducible k-points) to 11 s (1,664 irreducible k-points) on 4 vCPUs (Intel Xeon), summing to 18 s.", "Together these used 64 vCPU-minutes."]}}